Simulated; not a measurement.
{"formula": "Sr5Ge2Bi", "space_group": "I4/mcm", "property": "orbital make-up of the electronic states", "method": {"name": "r²SCAN, with Löwdin's projections of the states", "program": "our DFT code", "known_error": "In our tests on 61 crystals, our DFT code and VASP agreed within 0.05 eV on a centre and 1 point on a share nine times in ten, but another choice of orbitals often changes a share by 10 to 60% of itself, and typically moves a centre by 0.1 eV, or by 0.3 for an early metal's d and 0.7 for a metal's p."}, "notes": ["Our DFT code projects the states on free atoms' orbitals, made orthogonal by Löwdin's method, and our own script averages over energy, so counts and shares are approximate.", "A shell's centre is the mean energy of the middle 80% of its filled states, over all its element's atoms, and its marks are the means around their 10% and 90% points. Its count includes its share of the bonds, so a formally empty shell has one too.", "Energies are from the valence-band top, and states are counted down to −17 eV. A shell may have gaps between its marks, so its centre is a mean and needn't be a level. Weight in a distant band can pull a mark far out, and the centre too.", "The shares of the highest filled and the lowest empty state are means over any states that are degenerate with them. Those within 0.3 eV can differ, since a flatter band nearby can outweigh that state.", "The rest of the states lies in shells that aren't named, such as most elements' outer s, or in no orbital, as between the atoms. Most metals' empty p shells aren't projected on, so their neighbours' counts and shares take in part of that weight.", "The empty d shell of Sr is projected on for the shares, and not for the counts.", "The d shell of Sr is wide enough to take in part of the neighbours' states, so its weight in the filled states can be too high.", "These states are calculated without spin–orbit coupling, which would split Bi 6p.", "The remaining notes are on the crystal's structure and ground state.", "Without spin–orbit coupling, the gap in r²SCAN of a compound of Pb, Bi or Po can be far wider than the real one, as it is in PbTe and Bi₂Te₃.", "r²SCAN can choose the wrong magnetic order, or give one to a crystal that really has none."], "caution": "The crystal's structure or ground state is in some doubt; see the notes after the results.", "structure": {"cell": {"a": 8.363, "c": 15.716}, "sites": [["Sr", "4c", 0, 0, 0], ["Sr", "16l", 0.1687, 0.6687, 0.1388], ["Ge", "8h", 0.384, 0.884, 0], ["Bi", "4a", 0, 0, 0.25]], "relaxed_in": "r²SCAN", "starting_structure": "a calculated one from the Alexandria database"}, "values": {"filled_shells": {"Ge 4s": {"electrons_per_atom": 1.7, "centre_eV": -7.8, "lower_mark_eV": -8.9, "upper_mark_eV": -6.0}, "Ge 4p": {"electrons_per_atom": 4.0, "centre_eV": -1.52, "lower_mark_eV": -3.2, "upper_mark_eV": -0.6}, "Bi 6s": {"electrons_per_atom": 1.8, "centre_eV": -10.69, "lower_mark_eV": -10.7, "upper_mark_eV": -10.3}, "Bi 6p": {"electrons_per_atom": 4.9, "centre_eV": -2.19, "lower_mark_eV": -3.0, "upper_mark_eV": -1.3}}, "shares_within_0.3_eV_of_the_valence_band_top_percent": {"Sr 4d": 61, "Ge 4p": 9, "Bi 6p": 8, "Ge 4s": 1, "the rest": 21}, "shares_within_0.3_eV_of_the_conduction_band_bottom_percent": {"Sr 4d": 64, "Ge 4p": 7, "Ge 4s": 3, "Bi 6p": 2, "Bi 6s": 1, "the rest": 23}, "shares_of_the_highest_filled_state_percent": {"Sr 4d": 65, "Ge 4p": 9, "Bi 6p": 7, "Ge 4s": 1, "the rest": 18}, "shares_of_the_lowest_empty_state_percent": {"Sr 4d": 82, "Ge 4p": 2, "Ge 4s": 1, "the rest": 15}}, "ground_state": {"method": "r²SCAN", "program": "our DFT code", "energy_above_hull_meV_per_atom": 0, "magnetic_order": "antiferromagnetic"}, "notes_on_the_results": {"notes": ["The remaining notes are on the crystal's structure and ground state.", "Each spin is spread over several atoms or lies between them. The spin density's absolute value adds up to 0.88 μB per formula unit, and the moments within atomic spheres, without their signs, to 0.17. The state that counts as parallel spins has a net moment of 0.98 μB per formula unit.", "The ground state's band edges weren't searched for again with spin–orbit coupling, so its gap with that may be too wide."]}, "run_times": {"this_property": ["Our DFT code, r²SCAN single point with density of states, 2 runs (32 atoms, 4×4×4 k-mesh, 8×8×8 k-mesh for the density of states, spin-polarised): 21 to 22 min each on 16 vCPUs (Intel Xeon).", "Of these, the runs added for the analysis of the shells (methods run: r²SCAN) used 5.8 vCPU-hours.", "A calculation may also rest on runs that weren't added for it."]}}